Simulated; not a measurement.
{"property": "formation energy and charge levels of a defect in a 2D semiconductor or insulator", "host": "monolayer ZrNCl (β)", "formula": "ZrNCl", "defect": "F on a site of N", "symbol": "F_N", "series": ["Atoms on a site of N, in monolayer ZrNCl, with what is put in changing", "Monolayers with F on the site of an anion, with the host changing"], "method": "Plane-wave PAW DFT in our DFT code, on a free-standing monolayer that repeats only in its plane, with no symmetry and no vibrations. r²SCAN+rVV10 made 56 rough relaxations in a cell of 72 sites at one k-point, from different sites, remade bonds, random moves and net spins, and from the lowest neutral shapes among 120 relaxations in a learned potential. The search had no starts from the learned potential PET-MAD. In 3,051 other cases its starts gave a neutral form over 0.1 eV (4% of a typical gap) below the other first starts' in 1.0%, and such a form of another defect in 2.4%. That test covered only neutral states. r²SCAN+rVV10 relaxed the lowest few at each charge in the main cell of 162 sites at Γ, and HSE06, which has no dispersion here, relaxed the lowest few of those, and each charge's shape at the next. r²SCAN+rVV10 also tried HSE06's lowest. rev-vdW-DF2 relaxed only r²SCAN+rVV10's lowest, or failing that HSE06's. Each of these three functionals has its own lattice, which is held. Forces were brought under 0.025 eV/Å. The charges from −2 to +2 were tried. The screened hybrid is a single point on HSE06's structure. It is r²SCAN with a share of exact exchange that follows the sheet's calculated screening, from 16% at short range to 100% at long range. Spin–orbit coupling is only in the values that name it, which are single points with any moment along the normal. Each listed charge's lowest state in the main cell was tested by our DFT code's search for lower electronic states. A charged cell is corrected to a lone defect by our own form of the dielectric-slab correction (after Komsa and others, Phys. Rev. X 4, 031044), with r²SCAN+rVV10's static polarisabilities and the far atoms' potentials.", "lab_check_and_known_error": "This kind missed its lab check for levels, sites and ionisation energies, and passed it for the type of doping. The levels were measured by tunnelling in Mo and W dichalcogenides on substrates, while these sheets are free, and are themselves uncertain by 0.1 to 0.35 eV. With spin–orbit shifts added, HSE06's one-electron levels missed 21 measured depths by 0.30 eV on average (14% of the gap, against a mark of 10%), mostly by being shallower, and ordered 87% of clearly different pairs rightly. Its charge transition levels missed 12 by 0.29 eV (15%), the screened hybrid's by 0.27 (14%), and both ordered only 55% rightly. HSE06 had the measured type of doping in 24 of 26 cases, and the site, shape or spin in 10 of 14, some of them measured on thicker crystals, and two hosts' ionisation energies missed by 3% on average. Before doubtful measurements were set aside those were 25 of 29, 10 of 15 and, for three hosts, 6%. No formation energy was checked against a measurement. In r²SCAN+rVV10, and mostly in Mo and W dichalcogenides, a cell about twice as large moved formation energies and levels by 0.02 eV on average (under 1% of the mean energy or gap), though a shallow carrier's can move by 0.2. In that functional VASP repeated 49 formation energies to 0.02 eV on average (0.7% of their mean size), and 99 levels to under 0.01 eV (0.3% of the gap). In 59 cases from across this kind, a search with three times the starts found an HSE06 state that was over 0.1 eV lower (4% of a typical gap) at 10 of 195 charges, by up to 0.85 eV, though at none in a Mo or W dichalcogenide.", "definitions": "A defect counts as named while its guests stay near their sites and no other atom leaves its own by most of a bond. Other defects of the same atoms, such as swaps, weren't searched in full. Charge transition levels are thermodynamic, between the lowest shapes and spins found at each charge, and include the weakly screened energy of charging a sheet in vacuum. Of the band gaps, only the screened hybrid's and G₀W₀'s have that energy too, so a level just beyond another method's edge (a negative depth) can be inside a free sheet's gap. The screened hybrid's depths can be a few tenths of an eV too large, as its gap is mostly wider than G₀W₀'s and lacks spin–orbit coupling. A substrate or a dielectric would narrow the gap, and make donors and acceptors shallower. A carrier spreads over the cell if its mean weight on the outer half of the atoms is over 60% of that on all. A charge that is only such a carrier isn't counted, and a method that doesn't hold a charge has no value for its levels. A defect that is positive at mid-gap acts as a donor, and one that is negative as an acceptor, while a neutral one may still be a deep trap. There two charges are given where a level lies within 0.1 eV, and a neutral defect's spread carrier counts as given up. The screening length is 2π times the in-plane polarisability. One-electron levels are Kohn–Sham eigenvalues above that method's valence band, aligned by the far atoms with no charge correction. They're among the ten bands on either side of the last filled one, less those that spread over the cell. Without spin or spin–orbit coupling each holds two electrons. HSE06's solid reservoirs have r²SCAN+rVV10's cells, which are scaled to its own minimum unless they hold layers, chains or molecules. In a limit that is rich in one of the host's elements, the monolayer sets the other's, and no further compound is considered. A method in which the monolayer is unstable against its elements has no such limits. Heights count from the bent sheet, and nearest atoms are in Å from the defect's middle, with z along the normal. Moments are Hirshfeld's. A small v is a vacancy.", "notes": ["F_N(0) has a spin that may depend on the cell and its k-point, since carriers spread over the cell.", "At the charge -1, r²SCAN+rVV10 didn't hold a further electron at the defect.", "At the charge -2, r²SCAN+rVV10 didn't hold a further electron at the defect."], "host_values": {"lattice_constants_Å": {"HSE06": [3.604], "r²SCAN+rVV10": [3.604], "rev-vdW-DF2": [3.609]}, "bonds_in_HSE06_Å": {"Zr–N": [2.13, 2.15], "Zr–Cl": [2.75]}, "band_gap_eV": {"HSE06": 2.89, "screened hybrid": 3.88, "r²SCAN+rVV10": 2.19, "rev-vdW-DF2": 1.91, "r²SCAN+rVV10 with spin–orbit coupling": 2.19, "G₀W₀ from r²SCAN, on HSE06's structure": 3.54}, "valence_band_from_the_vacuum_eV": {"HSE06": -7.43, "screened hybrid": -7.97, "r²SCAN+rVV10": -6.95, "rev-vdW-DF2": -6.88, "r²SCAN+rVV10 with spin–orbit coupling": -6.95}, "static_screening_length_in_r²SCAN+rVV10_Å": 63.2, "carriers_trapped_by_the_perfect_sheet": {"about": "In the same cells and methods, the sheet with no defect was searched for a pair of holes or of electrons that traps itself, from joined atoms and broken bonds, and in HSE06 for a single carrier, from a few distortions. A positive depth means that they are lower trapped than in the band, and a negative one that the state is metastable. No barrier to trapping was calculated, and none of this was checked against a measurement.", "states": [{"carriers": "two holes", "structure_in_HSE06": "Of the host's atoms, these have drawn together: N–N from 2.69 to 1.55 Å.", "transition": "(+2/0)", "above_the_valence_band_eV": {"HSE06": -0.13, "screened hybrid": 0.3, "r²SCAN+rVV10": -0.67}}]}, "formation_energy_eV_per_formula_unit": {"HSE06": -5.98, "r²SCAN+rVV10": -6.49, "rev-vdW-DF2": -5.94}}, "formation_energy_when_neutral_eV": {"caution": "Some of these results are doubtful; see the notes after them.", "from F₂ gas and N₂ gas": {"HSE06": -0.86, "r²SCAN+rVV10": -1.16, "rev-vdW-DF2": -1.2}, "notes_on_the_results": {"caution": ["A carrier spreads over the cell, so this value depends on the cell's size. In r²SCAN+rVV10 it moves by +0.51 eV from Γ to the zone's boundary."]}}, "charge_with_the_Fermi_level_at_mid_gap": {"HSE06": "+2", "screened hybrid": "+2", "r²SCAN+rVV10": "+2", "rev-vdW-DF2": "+2"}, "charges_stable_within_the_gap": {"HSE06": [2, 1, 0], "screened hybrid": [2, 1, 0]}, "charge_transition_levels": [{"transition": "(+2/+1)", "caution": "Some of these results are doubtful; see the notes after them.", "from_the_vacuum_eV": {"HSE06": -5.43, "screened hybrid": -5.4, "r²SCAN+rVV10": -5.6, "rev-vdW-DF2": -5.81, "r²SCAN+rVV10 with spin–orbit coupling": -5.6}, "above_the_valence_band_eV": {"HSE06": 2.0, "screened hybrid": 2.56, "r²SCAN+rVV10": 1.34, "rev-vdW-DF2": 1.06, "r²SCAN+rVV10 with spin–orbit coupling": 1.34}, "below_the_conduction_band_eV": {"HSE06": 0.89, "screened hybrid": 1.32, "r²SCAN+rVV10": 0.85, "rev-vdW-DF2": 0.85, "r²SCAN+rVV10 with spin–orbit coupling": 0.85}, "notes_on_the_results": {"caution": ["A carrier spreads over the cell, so this is a shallow, band-like level whose depth is mostly set by the cell's size, above all in the screened hybrid. In r²SCAN+rVV10 it moves by +0.23 eV from Γ to the zone's boundary."]}}, {"transition": "(+1/0)", "caution": "Some of these results are doubtful; see the notes after them.", "from_the_vacuum_eV": {"HSE06": -4.99, "screened hybrid": -4.96, "r²SCAN+rVV10": -5.14, "rev-vdW-DF2": -5.35, "r²SCAN+rVV10 with spin–orbit coupling": -5.14}, "above_the_valence_band_eV": {"HSE06": 2.44, "screened hybrid": 3.01, "r²SCAN+rVV10": 1.8, "rev-vdW-DF2": 1.52, "r²SCAN+rVV10 with spin–orbit coupling": 1.8}, "below_the_conduction_band_eV": {"HSE06": 0.45, "screened hybrid": 0.87, "r²SCAN+rVV10": 0.39, "rev-vdW-DF2": 0.39, "r²SCAN+rVV10 with spin–orbit coupling": 0.39}, "notes_on_the_results": {"caution": ["A carrier spreads over the cell, so this is a shallow, band-like level whose depth is mostly set by the cell's size, above all in the screened hybrid. In r²SCAN+rVV10 it moves by +0.28 eV from Γ to the zone's boundary."]}}], "agreement_of_the_methods": "HSE06, r²SCAN+rVV10 and rev-vdW-DF2 agree on the sign of the formation energy from the elements, and span 0.34 eV, or 28% of the largest. HSE06, screened hybrid, r²SCAN+rVV10 and rev-vdW-DF2 agree on its charge at mid-gap. From the vacuum, the 4 functionals' (+2/+1) levels span 0.41 eV, or 14% of HSE06's gap. From the vacuum, the 4 functionals' (+1/0) levels span 0.39 eV, or 13% of HSE06's gap.", "states": [{"charge": 2, "method": "HSE06", "net_spin_μB": 0, "structure": "One F lies 0.17 Å outwards from a site of N, with 4 Zr at 2.24 (×3) and 2.57 Å. From it, that site's other neighbours are 3 N at 2.65 Å and 1 Cl at 2.87 Å.", "Bader_charges_e": ["F -0.84"], "one_electron_levels_in_the_gap_eV": {"HSE06": [], "r²SCAN+rVV10 with spin–orbit coupling": []}, "charge_correction_eV": 3.46, "nearest_atoms": ["F 0.00 0.00 1.04", "Zr 0.00 2.22 1.37", "Zr -1.92 -1.11 1.37", "Zr 1.92 -1.11 1.37", "Zr 0.00 0.00 -1.53", "N 0.00 1.95 -0.75", "N 1.69 -0.98 -0.75", "N -1.69 -0.98 -0.76", "Cl 1.75 1.01 3.07", "Cl -1.75 1.01 3.07", "Cl 0.00 -2.03 3.07", "N 1.78 3.15 0.88", "N 3.61 -0.03 0.88", "N -1.83 -3.11 0.88", "N -3.61 -0.03 0.88", "N -1.78 3.15 0.88", "N 1.84 -3.11 0.88", "Zr -1.80 3.11 -1.27", "Zr 3.60 0.00 -1.27", "Zr 1.80 3.11 -1.27", "Zr 1.80 -3.11 -1.27", "Zr -3.59 0.00 -1.27", "Zr -1.80 -3.11 -1.27", "Zr -3.62 2.09 1.33", "Zr 3.62 2.09 1.33", "Zr 0.00 -4.18 1.33"]}, {"charge": 1, "method": "HSE06", "net_spin_μB": 1, "structure": "One F lies 0.18 Å outwards from a site of N, with 4 Zr at 2.24 (×3) and 2.58 Å. From it, that site's other neighbours are 3 N at 2.64 and 2.66 (×2) Å and 1 Cl at 2.87 Å.", "Bader_charges_e": ["F -0.85"], "electrons_spread_over_the_cell": 1, "one_electron_levels_in_the_gap_eV": {"HSE06": [], "r²SCAN+rVV10 with spin–orbit coupling": []}, "charge_correction_eV": 0.91, "nearest_atoms": ["F 0.00 0.00 1.04", "Zr -1.92 -1.11 1.36", "Zr 1.92 -1.11 1.36", "Zr 0.00 2.22 1.37", "Zr 0.00 0.00 -1.53", "N 0.00 1.94 -0.75", "N 1.69 -0.98 -0.76", "N -1.69 -0.98 -0.76", "Cl 1.75 1.01 3.08", "Cl -1.75 1.01 3.08", "Cl 0.00 -2.03 3.08", "N 3.61 -0.04 0.89", "N -3.61 -0.04 0.89", "N 1.79 3.14 0.89", "N -1.79 3.14 0.89", "N -1.84 -3.12 0.88", "N 1.84 -3.12 0.88", "Zr -1.79 3.11 -1.26", "Zr 1.79 3.11 -1.26", "Zr 1.80 -3.12 -1.26", "Zr -1.80 -3.12 -1.26", "Zr 3.60 0.00 -1.26", "Zr -3.60 0.00 -1.26", "Zr -3.62 2.08 1.32", "Zr 3.62 2.08 1.32", "Zr 0.00 -4.18 1.32"]}, {"charge": 0, "method": "HSE06", "net_spin_μB": 0, "structure": "One F lies 0.18 Å outwards from a site of N, with 4 Zr at 2.23 (×2), 2.25 and 2.58 Å. From it, that site's other neighbours are 3 N at 2.64 and 2.67 (×2) Å and 1 Cl at 2.87 Å.", "Bader_charges_e": ["F -0.85"], "electrons_spread_over_the_cell": 2, "one_electron_levels_in_the_gap_eV": {"HSE06": [], "r²SCAN+rVV10 with spin–orbit coupling": []}, "nearest_atoms": ["F 0.00 0.00 1.05", "Zr -1.91 -1.11 1.36", "Zr 1.91 -1.11 1.36", "Zr 0.00 2.23 1.37", "Zr 0.00 -0.01 -1.53", "N 0.00 1.93 -0.75", "N -1.70 -0.97 -0.77", "N 1.70 -0.97 -0.77", "Cl -1.75 1.01 3.09", "Cl 1.75 1.01 3.09", "Cl 0.00 -2.03 3.10", "N 3.60 -0.05 0.89", "N -3.60 -0.05 0.89", "N -1.80 3.13 0.90", "N 1.80 3.13 0.90", "N 1.84 -3.12 0.89", "N -1.84 -3.12 0.89", "Zr -1.78 3.11 -1.25", "Zr 1.79 3.11 -1.25", "Zr -1.80 -3.12 -1.26", "Zr 1.80 -3.12 -1.26", "Zr 3.60 0.00 -1.26", "Zr -3.60 0.00 -1.26", "Zr 0.00 -4.17 1.32", "Zr -3.63 2.08 1.32", "Zr 3.63 2.08 1.32"]}], "run_times": ["r²SCAN+rVV10 single point in our DFT code (72 atoms): 18 s on 4 vCPUs (AMD EPYC).", "r²SCAN+rVV10 rough relaxations of the search, up to eight in turn, in our DFT code, 12 runs (72 atoms): 90 to 1,068 s each on 4 vCPUs (AMD EPYC 9755).", "relaxations with a learned potential, and not DFT (72 atoms): 13 s on one shared H100.", "r²SCAN+rVV10 single point in our DFT code, 5 runs (162 atoms): 46 to 178 s each on 16 vCPUs (AMD EPYC, AMD EPYC 9755).", "r²SCAN+rVV10 relaxation in our DFT code, 6 runs (162 atoms): 129 to 382 s each on 16 vCPUs (AMD EPYC 9755, Intel Xeon 6975P-C).", "HSE06 single point in our DFT code (162 atoms): 19 s on one H200.", "HSE06 relaxation in our DFT code, 3 runs (162 atoms): 14 to 27 s each on one H100.", "HSE06 search for a lower electronic state in our DFT code, 3 runs (162 atoms): 44 to 64 s each on one H100.", "r²SCAN+rVV10 search for a lower electronic state in our DFT code, 3 runs (162 atoms): 406 to 606 s each on 16 vCPUs (AMD EPYC 9755, Intel Xeon 6975P-C, Intel Xeon Platinum 8488C).", "screened hybrid single point in our DFT code (162 atoms): 34 s on one H200.", "screened hybrid single point with a search for a lower electronic state in our DFT code, 3 runs (162 atoms): 51 to 122 s each on one H100.", "rev-vdW-DF2 single point in our DFT code (162 atoms): 36 s on 16 vCPUs (AMD EPYC).", "rev-vdW-DF2 relaxation with a search for a lower electronic state in our DFT code, 3 runs (162 atoms): 131 to 329 s each on 16 vCPUs (AMD EPYC 9755, Intel Xeon 6975P-C).", "r²SCAN+rVV10 spin–orbit single point in our DFT code (162 atoms): 17 s on one H200.", "r²SCAN+rVV10 spin–orbit single point with a search for a lower electronic state in our DFT code, 3 runs (162 atoms): 23 to 47 s each on one H100."]}